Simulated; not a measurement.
{"formula": "Cu2ZnSiTe3S", "space_group": "Cm", "property": "point defect", "of": {"defect": "Mn on Zn's site"}, "method": {"name": "DD-RSH-CAM supercell at one k-point, with the atoms held where r²SCAN left them after a search in PBEsol, and corrected for its size", "program": "VASP 6.6.1, with our DFT code for the band gap and the permittivities, and pydefect 0.10.1 for the correction", "known_error": "Only four levels of V to Ni in semiconductors were checked, which were 0.5 eV from measured ones on average and up to 1.2."}, "notes": ["Charges from +3 to −3 were calculated, in a supercell of 48 atoms whose images lie 10.8 Å apart. There, at one mean-value k-point, away from Γ, VASP relaxed 39 defect structures with PBEsol, and then, with r²SCAN, the best at each charge that the defect held. A relaxation stops, often at its first step in the second functional, once it is predicted to gain under 4 meV more in the first or 8 meV in the second, and that gain is counted. One that runs out of steps may have up to 50 meV left. The size correction (after Kumagai and Oba) uses a static permittivity of 11.8 to 12.3 by axis.", "Where Mn has a partly filled d or f shell, its levels are less sure, since its structures and spins come from semilocal functionals, and a hybrid too can misplace such a shell.", "Only the nearest neighbours are listed, so longer bonds may be left out.", "The remaining notes are on the crystal's structure and ground state.", "r²SCAN puts Cu's and Ag's filled d levels too high, so such a compound's gap is typically 0.6 to 1.1 eV too narrow, and can close."], "values": {"host_band_gap_eV": 1.29, "stable_charges": [0], "transition_levels": []}, "structure": {"cell": {"a": 8.15, "b": 8.236, "c": 7.008, "beta": 124.71}, "sites": [["Cu", "4b", 0, 0.2234, 0], ["Zn", "2a", 0.4683, 0, 0.4627], ["Si", "2a", 0.0046, 0, 0.4626], ["Te", "2a", 0.6222, 0, 0.2084], ["Te", "4b", 0.12, 0.2422, 0.7334], ["S", "2a", 0.1074, 0, 0.2331]], "relaxed_in": "r²SCAN", "starting_structure": "a calculated one from the Open Quantum Materials Database"}, "ground_state": {"method": "r²SCAN", "program": "our DFT code", "energy_above_hull_meV_per_atom": 48, "magnetic_order": "none"}, "notes_on_the_results": {"notes": ["VASP then ran DD-RSH-CAM on four of the defect's structures and on the perfect cell, with the atoms held. Those are the states that were stable in r²SCAN or might become so, with any other spin that lay lowest in PBEsol but that neither of the two could hold, and the hybrid hasn't tested any other charge. The valence-band top is the perfect cell's highest level, moved by r²SCAN's step from its k-point to the true top, and the gap of 1.3 eV is DD-RSH-CAM's by our DFT code. These values leave out spin–orbit coupling, which narrows the ground state's gap by 0.06 eV. DD-RSH-CAM's share of exact exchange falls from 100% at short range to 10% at long range, which is the inverse of the crystal's electronic permittivity, and is half way between at 0.4 Å. In our tests DD-RSH-CAM gives Cu₂O its measured gap, but makes those of CuCl, CuBr and CuI 0.5 to 0.8 eV too wide.", "The defect is neutral at every Fermi level, with no level found in the gap. No positive state was found to be stable in the gap. No negative state was found to be stable in the gap.", "Counting from the valence-band top, the study from r²SCAN's energies, in HSE06's gap of 1.1 eV, has no level in the gap.", "At a charge of 0, with five unpaired electrons and 98% of the atoms' spin on one Mn, it has 1 S at 2.43 Å and 3 Te at 2.76 Å, where Zn had 1 S at 2.42 Å and 3 Te at 2.64 to 2.70 Å.", "In DD-RSH-CAM some of the charge is in a band at a charge of +3 and +2, so those are left out."]}, "run_times": {"this_property": ["Our DFT code, r²SCAN DFPT permittivity and Born charges with their ground state (8 atoms, 200 k-points, further k-points of its own for the field's response): 98 s on 16 vCPUs (AMD EPYC).", "Our DFT code, RPA@r²SCAN dielectric matrix at one q-point with its ground state (8 atoms, 4 k-points, 807 empty bands, 150 eV screening cutoff): 29 s on 16 vCPUs (AMD EPYC).", "Our DFT code, DD-RSH-CAM single point (8 atoms, 75 k-points): 1.7 min on 16 vCPUs (AMD EPYC).", "Our DFT code, DD-RSH-CAM's screened stand-in single point with band energies (8 atoms, 75 k-points, bands at 3 k-points): 2.2 min on 16 vCPUs (AMD EPYC).", "Our DFT code, r²SCAN single point (8 atoms, 60 k-points): 8 s on 4 vCPUs (Intel Xeon 6975P-C).", "Our DFT code, HSE06 single point with band energies (8 atoms, 75 k-points, bands at 3 k-points): 1.8 min on 16 vCPUs (AMD EPYC).", "Our DFT code, r²SCAN single point with band energies (8 atoms, 100 k-points, bands at 4 k-points): 17 s on 4 vCPUs (Intel Xeon Platinum 8488C).", "Our DFT code, r²SCAN DFPT Γ-point phonons, permittivity and Born charges with their ground state (8 atoms, 200 k-points, further k-points of its own for the field's response): 2.2 min on 16 vCPUs (AMD EPYC).", "pydefect, finite-size charge corrections, 47 runs: 2 to 3 s each on 4 vCPUs, summing to 1.8 min.", "Its runs, timed or not, include those on the perfect crystal, and the semilocal search for the defect's structures."]}}